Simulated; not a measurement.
{"step": "HCOOH* → CHOH* + O*", "covered_by": "(EtCp)*, 2 in the cell, or 1.2 a nm²", "abbreviations": {"EtCp": "ethylcyclopentadienyl, C7H9"}, "face": "Ir(111)", "about": "Part of a network of reactions for the thermal atomic layer deposition of Ir on itself. The slab was cut from the crystal at rev-vdW-DF2's lattice (a = 3.859 Å), and is 11.1 Å thick, with its lowest 67% of atoms held. In rev-vdW-DF2's tests of this slab with Cl, CO and an adatom, a finer k-mesh than the energies' moved an energy of adsorption by up to 0.02 eV (1.0%), a wider cell (where the site was the same) by 0.05 eV (2.3%), and more held layers by 0.06 eV (2.9%), where the percentages are of those energies' mean size.", "method": "Plane-wave PAW DFT in our DFT code. rev-vdW-DF2 made the structures and vibrations, from starts that learned potentials proposed, and r²SCAN+rVV10, optB88-vdW and RPBE are single points on those structures. optB88-vdW is close kin to rev-vdW-DF2, so their agreement shows little. RPBE has no dispersion, so it binds large fragments too weakly, to the slab and to each other. A star marks what is adsorbed. Energies are electronic, with no zero-point energy unless they say so. PET-MAD ran with D3 dispersion. The slab is Ir150, with its lowest 100 atoms held, in a cell of 1.61 nm² by 30 Å, with a dipole correction. Its k-mesh is 2×2 shifted for structures and 3×3 shifted for energies, which are extrapolated from a Gaussian smearing of 0.2 eV. Each energy had a search for lower electronic states. rev-vdW-DF2's also tested for a magnet, and the other methods have spin only where it found one. In a bond or a structure the slab's atoms are marked (s) and the layer's (l), and z is from the slab's highest atom under the layer alone. Atoms count as bonded within 1.22 times the sum of their covalent radii plus 0.1 Å, and hollows of different stacking aren't told apart. Wavenumbers are with the slab held still, so by the reduced mass the stretch of a bond to one of its atoms is too low, by up to about half where that atom is much the lighter. The layer is held still too, so the stretch of a heavy atom's bond to one of its light atoms can be several times too low. The layer's copies are spectators, and whatever the equation names is added to them. Every structure has that same count, which stay whole on the slab but are arranged anew, and its energy is taken against the layer alone, as its own search arranged it, which needn't be the lowest way. What is added can squeeze the spectators into the rest of a small cell, which can cost more than on a wide face at this coverage. Only a metal atom that is added, bare or in a complex, may bond to spectators, and not if one of its ligands is their like. Any other bond to one counts as another species, and so as another step. Whether such a layer would form, or last at a process's temperature, isn't tested here. Each reactant and product is at its lowest found, in a cell of its own with the whole layer.", "the_layer_alone_in_rev-vdW-DF2": {"copies_by_their_bonds": {"C to 1 Ir (×5)": 2}}, "search": "The learned potential PET-MAD began 18 scans and 40 guesses with the bonds half made, tried tops in 64 further arrangements of the spectators, and refined the lowest. DFT tried 3 of its lowest paths, and a lower one may exist. Moves between sites, of the spectators too, are taken to be faster than the step.", "known_errors": ["Against 15 barriers of small molecules on Ru, Rh, Ir and NiAl, derived from measurements (three are those of functionals that match molecular beams, one of them RPBE), the mean absolute error was 0.41 eV (46% of the mean size) in rev-vdW-DF2, 0.50 (55%) in r²SCAN+rVV10, 0.35 (39%) in optB88-vdW and 0.16 (18%) in RPBE. On average rev-vdW-DF2 put the 7 from the gas 0.56 eV (77%) too low, the 5 splittings on the surface 0.29 eV (31%) too low and the 3 recombinations 0.28 eV (22%) too high. In rev-vdW-DF2, 29 differences between them of over 0.2 eV (0.87 on average) were 58% off, and 86% had the right sign. So rev-vdW-DF2 missed our pass mark (0.2 eV and 25%, with differences under 50% off and 85% right in sign). RPBE met it. Trends between faces are barely tested. No measured case had a halogen, a precursor or a large ligand, or was on Mo or a silicide.", "That check is of clean faces. Among spectators only two values were checked, water's binding among O on Ru and CO's barrier to burning among O on Rh (with 0.44 of a layer, against the measured 0.5), and the mean absolute error was 0.18 eV (20% of the mean size) in rev-vdW-DF2, 0.33 (37%) in r²SCAN+rVV10, 0.18 (21%) in optB88-vdW and 0.27 (30%) in RPBE. These are too few for a pass.", "A lower arrangement may exist. A fragment that is no step's reactant has seldom had such a start.", "Of 161 random states and tops on covered faces, a search twice as long from another seed found one lower by over 0.1 eV for 29 (18%), by 1.12 eV at most, and only a higher one for 25. It found one for 1 of the 2 that had none.", "In 14 random cases with no spin in the narrower cells, VASP's r²SCAN+rVV10 gave the saddles' heights over their two ends within 0.008 eV of this program's on average (1.0% of their mean size), and 0.04 eV at worst."], "outcome": "The top is a saddle that was converged on DFT's forces, with a negative curvature along its mode. DFT relaxations from its two sides gave the structures before and after it. Those could stop at 0.05 eV/Å, so either may be a shelf and no true minimum.", "top_above_the_reactants_eV": {"covered": {"rev-vdW-DF2": 0.74, "r²SCAN+rVV10": 0.76, "optB88-vdW": 0.75, "RPBE": 0.96, "range": "0.22 eV, 27% of their mean size (0.02 eV without RPBE)"}, "clean": {"rev-vdW-DF2": 0.9, "r²SCAN+rVV10": 0.94, "optB88-vdW": 0.92, "RPBE": 1.16}}, "top_above_the_free_molecule_eV": {"covered": {"rev-vdW-DF2": 0.1, "r²SCAN+rVV10": -0.09, "optB88-vdW": 0.07, "RPBE": 1.14, "range": "1.23 eV, 351% of their mean size (0.19 eV without RPBE)", "signs": "differ"}, "clean": {"rev-vdW-DF2": 0.16, "r²SCAN+rVV10": -0.02, "optB88-vdW": 0.17, "RPBE": 1.1}}, "top_above_the_products_eV": {"covered": {"rev-vdW-DF2": 0.54, "r²SCAN+rVV10": 0.61, "optB88-vdW": 0.54, "RPBE": 0.68, "range": "0.14 eV, 24% of their mean size (0.07 eV without RPBE)"}, "clean": {"rev-vdW-DF2": 0.76, "r²SCAN+rVV10": 0.84, "optB88-vdW": 0.76, "RPBE": 0.84}}, "reaction_energy_eV": {"covered": {"rev-vdW-DF2": 0.19, "r²SCAN+rVV10": 0.16, "optB88-vdW": 0.21, "RPBE": 0.27, "range": "0.11 eV, 53% of their mean size (0.05 eV without RPBE)", "signs": "agree"}, "clean": {"rev-vdW-DF2": 0.15, "r²SCAN+rVV10": 0.1, "optB88-vdW": 0.16, "RPBE": 0.32}}, "rise_of_the_top_from_the_clean_face_eV": {"rev-vdW-DF2": -0.07, "r²SCAN+rVV10": -0.07, "optB88-vdW": -0.1, "RPBE": 0.03, "range": "0.13 eV, of values near zero (0.03 eV without RPBE)", "signs": "too near zero to tell"}, "rates": {"about": "By transition-state theory, at kT/h over the highest in free energy of the top and the two sides, with no tunnelling, diffusion or count of equivalent paths. Where two fragments meet, a constant is per site, and is to be multiplied by both coverages. The adsorbate's atoms vibrate harmonically on a rigid slab, with imaginary modes and those under 50 cm⁻¹ raised to that, which understates the entropy of what is loosely bound. They leave out the layer's own vibrations and the entropy of its arrangements.", "°C": [200, 300, 400], "forward": {"rev-vdW-DF2_zero_point_change_to_the_top_eV": -0.03, "rev-vdW-DF2_prefactor_over_the_top_at_300_°C_per_s": "6.5e+11", "log10_rate_constant_per_s": {"rev-vdW-DF2": [4.2, 5.6, 6.5], "r²SCAN+rVV10": [4.0, 5.4, 6.3], "optB88-vdW": [4.0, 5.4, 6.4], "RPBE": [1.9, 3.6, 4.9], "range": [2.3, 2.0, 1.6], "range_without_RPBE": [0.2, 0.2, 0.2]}}, "backward": {"rev-vdW-DF2_zero_point_change_to_the_top_eV": -0.01, "rev-vdW-DF2_prefactor_over_the_top_at_300_°C_per_s": "1.5e+12", "log10_rate_constant_per_s": {"rev-vdW-DF2": [6.5, 7.5, 8.2], "r²SCAN+rVV10": [5.8, 7.0, 7.7], "optB88-vdW": [6.5, 7.5, 8.2], "RPBE": [5.0, 6.3, 7.1], "range": [1.5, 1.2, 1.1], "range_without_RPBE": [0.7, 0.5, 0.5]}}, "from_the_gas": {"about": "Of an ideal gas that is trapped at every collision, and then either leaves or takes this step, on 15 sites a nm². It assumes a free way to where the path begins, which may be a ready hole in the layer, so the real chance may be orders of magnitude lower.", "collisions_per_site_and_s_at_10_Pa": [12000.0, 11000.0, 10000.0], "log10_chance_per_collision_if_the_way_in_is_free": {"rev-vdW-DF2": [-5.8, -5.6, -5.4], "r²SCAN+rVV10": [-3.8, -3.9, -4.0], "optB88-vdW": [-5.6, -5.4, -5.2], "RPBE": [-16.9, -14.7, -13.2], "range": [13.1, 10.8, 9.2], "range_without_RPBE": [2.0, 1.7, 1.4]}}}, "in_rev-vdW-DF2": {"apart": {"HCOOH*": "O to 1 Ir", "CHOH*": "C to 1 Ir", "O*": "O to 3 Ir"}, "along_the_path": {"before": {"eV_against_the_top_on_the_structures_mesh": -0.48, "parting_O1–C2_Å": 1.43, "bonded": "O to 2 Ir; C to 1 Ir"}, "top": {"eV_against_the_top_on_the_structures_mesh": 0.0, "parting_O1–C2_Å": 2.06, "bonded": "O to 2 Ir; C to 1 Ir"}, "after": {"eV_against_the_top_on_the_structures_mesh": -0.64, "parting_O1–C2_Å": 3.2, "bonded": "O to 3 Ir; C to 1 Ir"}}, "at_the_top": {"bonds_to_the_slab_Å": {"O1–Ir(s)": [2.05, 2.08], "C2–Ir(s)": [1.98]}, "own_bonds_Å": {"C2–H3": 1.1, "C2–O4": 1.32, "O4–H5": 1.0}, "bader_charge_e": -0.64, "bader_charges_e": {"O1": -0.79, "C2": 0.63, "H3": 0.07, "O4": -1.09, "H5": 0.55}, "work_function_eV": {"the_layer_alone": 4.25, "with_it": 4.29}, "wavenumbers_cm-1": "322i 108 144 261 309 370 477 583 624 929 1167 1235 1362 3009 3181", "to_the_nearest_spectators_Å": ["O1–H(l) 2.50", "O1–H(l) 2.67"], "structure_Å": "O1 0.00 0.00 1.38; C2 -0.01 2.01 1.82; H3 -0.93 1.85 2.39; O4 1.01 2.20 2.64; H5 1.81 2.43 2.09; Ir(s) -1.33 0.10 -0.22; Ir(s) 1.33 0.10 -0.18; Ir(s) -0.02 2.49 -0.10; H(l) -1.69 -1.51 2.45; H(l) 1.21 -2.19 2.29"}}, "notes": ["Some of the clean face's values are from a cell of another width.", "In RPBE the reactant lies above the free molecule at this structure, so barriers and rates from that state mean little there."], "doubts": ["The barrier to getting through the layer from the gas has no estimate here, and may be what limits this step."], "run_times": ["a search for a fragment's layers with the learned potential PET-MAD (262 atoms): 4,219 s on 16 vCPUs (AMD EPYC).", "anneals by molecular dynamics, and relaxations with a learned potential, and not DFT (182 atoms): 118 s on one shared H100.", "relaxations with a learned potential, and not DFT (182 atoms): 2 s on one shared H100.", "rev-vdW-DF2 relaxation of a slab in our DFT code, 4 runs (182 atoms): 279 to 618 s each on 16 vCPUs (AMD EPYC).", "a run of our DFT code that needed more memory, 3 runs (182 to 187 atoms): 237 to 380 s each on 16 vCPUs (AMD EPYC, Intel Xeon).", "rev-vdW-DF2 single point on a slab in our DFT code, with a search for lower electronic states, 3 runs (182 to 187 atoms): 706 to 2,561 s each on 32 vCPUs (AMD EPYC, Intel Xeon).", "a search for a fragment's poses with the learned potential PET-MAD (155 atoms): 1,364 s on 16 vCPUs (AMD EPYC).", "a search for a step's saddles with the learned potential PET-MAD, 2 runs (155 to 187 atoms): 1,878 to 4,024 s each on 16 vCPUs (AMD EPYC, Intel Xeon).", "a search for a fragment's poses among spectators with the learned potential PET-MAD (187 atoms): 639 s on 16 vCPUs (Intel Xeon).", "rev-vdW-DF2 search for a saddle and its ends in our DFT code, with the learned potential PET-MAD choosing the steps (187 atoms): 2,583 s on 16 vCPUs (AMD EPYC).", "r²SCAN+rVV10 single point on a slab in our DFT code, with a search for lower electronic states, 2 runs (182 to 187 atoms): 706 to 803 s each on 16 vCPUs (AMD EPYC).", "optB88-vdW single point on a slab in our DFT code, with a search for lower electronic states, 2 runs (182 to 187 atoms): 300 to 929 s each on 16 vCPUs (AMD EPYC, Intel Xeon).", "RPBE single point on a slab in our DFT code, with a search for lower electronic states, 2 runs (182 to 187 atoms): 262 to 271 s each on 16 vCPUs (AMD EPYC, Intel Xeon).", "rev-vdW-DF2 single point on a slab in our DFT code, with a search for lower electronic states (182 atoms): 318 s on 16 vCPUs (Intel Xeon).", "rev-vdW-DF2 force constants of an adsorbate by finite differences in our DFT code (187 atoms): 1,496 s on 16 vCPUs (AMD EPYC)."]}